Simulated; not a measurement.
{"formula": "Ag2BeSnS4", "space_group": "I-4", "property": "self-trapping of a carrier as a small polaron", "of": {"carrier": "electron"}, "method": {"name": "r²SCAN supercell at one k-point, searched from several distortions in PBEsol, with the carrier's self-interaction avoided by taking its energy from an orbital of the distorted, neutral cell and its forces from a run with a twentieth of it, and corrected for the cell's size", "program": "VASP 6.6.1, with our DFT code for the permittivities, and pydefect 0.10.1 for the correction", "known_error": "In 34 cases in oxides and halides, of which only three were free holes, it agreed with measurement on whether a carrier traps itself."}, "notes": ["The supercell has 48 atoms, and its images lie 10.4 Å apart. In that cell, at one mean-value k-point, away from Γ, VASP relaxed one starting distortion with PBEsol, and then with r²SCAN the lowest that stayed localised. In r²SCAN, at that k-point, the undistorted cell's lowest empty orbital is 59% on S, 25% on Sn and 13% on Ag, counting only what lies within spheres about the atoms, which would miss much of it if it is s-like. The electron's level is the energy of the lowest empty orbital of the distorted, neutral cell.", "A starting distortion around a single atom was calculated for Sn, and for no other element.", "The values leave out spin–orbit coupling.", "The remaining notes are on the crystal's structure and ground state.", "r²SCAN puts Cu's and Ag's filled d levels too high, so such a compound's gap is typically 0.6 to 1.1 eV too narrow, and can close."], "values": {"trapping_energy_eV": 0.0}, "structure": {"cell": {"a": 5.734, "c": 10.32}, "sites": [["Ag", "2a", 0, 0, 0], ["Ag", "2c", 0, 0.5, 0.25], ["Be", "2b", 0, 0, 0.5], ["Sn", "2d", 0, 0.5, 0.75], ["S", "8g", 0.2079, 0.2273, 0.6133]], "relaxed_in": "r²SCAN", "starting_structure": "a calculated one from the Alexandria database"}, "ground_state": {"method": "r²SCAN", "program": "our DFT code", "energy_above_hull_meV_per_atom": 2, "magnetic_order": "none"}, "notes_on_the_results": {"notes": ["A localised electron is only metastable, and costs 0.24 eV more than a free one at the conduction-band bottom. So the trapping energy is given as 0. Its level lies 0.35 eV below that edge, and the distortion costs 0.59 eV.", "27% of its orbital is on one Sn, with 53% in all on four S nearby. The Sn's 4 bonds to S, of 2.42 Å, lengthen by 0.15 Å.", "These energies already include pydefect's correction for the cell's small size, mostly for the ions' polarisation beyond it. It lowers the electron's energy by 0.09 eV and deepens its level by 0.17 eV, but those parts depend on the supercell, and only the totals belong to the crystal. The correction uses a high-frequency permittivity of 6.5 to 6.7 by axis, and a static permittivity of 9.5 to 9.7 by axis."]}, "run_times": {"this_property": ["Our DFT code, r²SCAN single point (8 atoms, 4×4×4 k-mesh): 7 s on 4 vCPUs (AMD EPYC).", "Our DFT code, r²SCAN DFPT Γ-point phonons, permittivity and Born charges with their ground state (8 atoms, 128 k-points, further k-points of its own for the field's response): 47 s on 16 vCPUs (AMD EPYC).", "pydefect, finite-size charge corrections, 2 runs: 3 s each on 4 vCPUs (AMD EPYC)."]}}